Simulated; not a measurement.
{"formula": "Ca2Au2In", "space_group": "P4/mbm", "property": "Bader charges", "method": {"name": "r²SCAN, with Bader's analysis of the density", "program": "our DFT code", "known_error": "In our tests on over 100 crystals, our DFT code's and VASP's mean charges of an element differed by 0.01 e in the median, and by about 0.3 e at most, in perchlorates, where our DFT code's match a calculation with all the electrons."}, "notes": ["A Bader charge is not an oxidation state: in a salt it's usually smaller, and in an alloy it also counts how the atoms share the space.", "Our own script averages the atoms' charges, and gives any maximum of the density on a bond between two like atoms of a non-metal or metalloid to those atoms.", "Electrons between the atoms, as in an electride, count as an atom's unless the density has a maximum there.", "The values leave out spin–orbit coupling."], "structure": {"cell": {"a": 7.84, "c": 3.958}, "sites": [["Ca", "4g", 0.1723, 0.6723, 0], ["Au", "4h", 0.3713, 0.8713, 0.5], ["In", "2b", 0, 0, 0.5]], "relaxed_in": "r²SCAN", "starting_structure": "a calculated one from the Alexandria database"}, "values": {"mean_charges_e": {"Ca": 1.41, "Au": -1.27, "In": -0.27}, "mean_basin_volumes_Å3": {"Ca": 13.8, "Au": 31.4, "In": 31.2}}, "ground_state": {"method": "r²SCAN", "program": "our DFT code", "energy_above_hull_meV_per_atom": 31, "magnetic_order": "none"}, "run_times": {"this_property": ["Our DFT code, r²SCAN single point with Bader charges (10 atoms, 400 k-points): 43 s on 4 vCPUs (Intel Xeon)."]}}